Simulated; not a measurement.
{"formula": "CsTmZnTe3", "space_group": "Cmcm", "property": "an insulator's quasiparticle gap, as photoemission measures it", "method": {"name": "G₀W₀, starting from the crystal as relaxed in r²SCAN+rVV10", "program": "dft", "settings": {"start": "PBE"}, "as_run": ["G₀W₀ from PBE, by the DFT code, on the structure that r²SCAN+rVV10 relaxed in the DFT code, with the screening's full dependence on frequency and without spin–orbit coupling or phonons."], "by_quantity": ["band gap, least direct gap: G₀W₀ from PBE"], "in_general": "One step of many-body perturbation theory corrects a starting functional's band edges for screened exchange and correlation. Excitons, phonons and spin–orbit coupling, which usually lower absorption edges, are left out. Started from r²SCAN it averaged 0.1 eV above 24 simple solids' measured gaps, and started from HSE06 0.3, scattering by 0.2. From r²SCAN, shallow filled d levels left gaps too narrow, by 1.4 eV in CuCl and 0.5 in ZnO, probably partly because our basis is incomplete. The DFT code calculates the quasiparticle levels. Our own scripts extrapolate them in plane waves and k-points, interpolate the corrections onto the crystal's denser bands, and for heavy atoms may estimate spin–orbit coupling from its effect in r²SCAN.", "caveats": ["One step of GW depends on its start. From PBE it usually leaves gaps too narrow, most with shallow filled d levels, or where it more than doubles PBE's gap.", "Our PAW files hold the 4f electrons of Tm in the core, as those of a trivalent ion, so its 4f moments and levels are left out unless a method treats that shell by name."]}, "notes": ["G₀W₀ from PBE, by the DFT code, on the structure that r²SCAN+rVV10 relaxed in the DFT code, with the screening's full dependence on frequency and without spin–orbit coupling or phonons."], "values": {"band_gap_by_G₀W₀_from_PBE_in_eV": 2.5, "least_direct_gap_by_G₀W₀_from_PBE_in_eV": 2.5, "excess_of_the_least_direct_gap_over_the_band_gap_by_G₀W₀_from_PBE_in_eV": 0}, "structure": {"cell": {"a": 4.346, "b": 16.742, "c": 11.509}, "sites": [["Cs", "4c", 0, 0.2549, 0.25], ["Tm", "4a", 0, 0, 0], ["Zn", "4c", 0, 0.5401, 0.25], ["Te", "4c", 0, 0.9419, 0.25], ["Te", "8f", 0, 0.3784, 0.5547]], "relaxed_in": "r²SCAN+rVV10", "starting_structure": "a measured one from the Crystallography Open Database"}, "notes_on_the_results": {"notes": ["Band gap by G₀W₀: 2.50 eV, direct, at Γ. Other k-points, in another valley or along a flat band, lie so near an edge in energy that whether the gap is direct is too close to tell. Taken at face value, the conduction band is 0.02 eV higher at the zone-boundary point k = (0, 1, 0) than at Γ. Here k is in the reciprocal axes of the conventional cell.", "In PBE, G₀W₀'s two edge states lie 1.36 eV apart. With bare exact exchange in place of PBE's exchange and correlation they would lie 7.3 eV apart, so screening takes back 4.8 eV. The quasiparticles' weights Z are 0.77 at the top and 0.78 at the bottom.", "Convergence: 20 k-points, with the screening and the empty bands cut off at 100 eV, give an unconverged 2.33 eV. Extrapolating the mesh, from 10 and 20 points, changes that by +0.02 eV. Extrapolating the basis, by runs with harder PAW files and cutoffs of up to 260 eV on a coarser mesh, and by a remainder that is fitted to higher cutoffs in small cells, changes it by +0.15 eV. The numerical error is about ±0.06 eV, mostly from the basis.", "The 4f electrons of Tm are held in the core, so this is the gap between the other bands, and any 4f level inside it is missed. There is no harder PAW file with that core, so every run has the usual one for Tm. Spin–orbit coupling on Te can narrow the gap by tenths of an eV or more where its p or d states form a band edge, above all a degenerate one."], "on_the_method": {"caveats": ["The numerical error is about ±0.06 eV, mostly from the basis."], "uncertainty_of_the_calculation": {"band gap": "0.06 eV"}}}, "run_times": {"this_calculation": ["G₀W₀@PBE quasiparticle energies with their ground state, 3 runs (12 atoms): from 2.1 min (4 k-points, 1,031 bands, 100 eV screening cutoff) to 8.2 min (10 k-points, 1,031 bands, 100 eV screening cutoff) on 4 vCPUs (AMD EPYC), summing to 17 min.", "G₀W₀@PBE quasiparticle energies with their ground state, 2 runs (12 atoms): 6.1 min (4 k-points, 2,103 bands, 165 eV screening cutoff) and 16 min (20 k-points, 1,031 bands, 100 eV screening cutoff) on 16 vCPUs (Intel Xeon).", "G₀W₀@PBE quasiparticle energies with their ground state (12 atoms, 4 k-points, 4,074 bands, 260 eV screening cutoff): 12 min on 60 vCPUs (AMD EPYC).", "r²SCAN+rVV10 single point with band energies (12 atoms, 24 k-points, bands at 8 k-points): 8 s on 4 vCPUs (AMD EPYC).", "Together these used 19 vCPU-hours."]}}